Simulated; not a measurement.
{"formula": "C16H16F3NO4", "space_group": "P-1", "property": "effective masses", "method": {"name": "r²SCAN+rVV10 without spin–orbit coupling or phonons, as the bare bands' conductivity masses, averaged over each edge's carriers at 300 K", "program": "The DFT code and BoltzTraP2 26.3.1"}, "notes": ["A carrier's mass is the harmonic mean over directions.", "The distance to the next band is the least at one k-point, among the states within 0.1 eV of the edge.", "A density-of-states mass gives the effective density of states at 300 K, and can lie under the conductivity mass where a band isn't parabolic.", "Values are capped at 50 mₑ. A heavier mass is only rough, and the interpolation's noise can make it far too light.", "Coordinates of k are in the reciprocal axes of the conventional cell.", "The remaining notes are on the crystal's structure and ground state.", "In a crystal of molecules, the gap in r²SCAN+rVV10 was typically 35 to 45% narrower than by G₀W₀ in our tests."], "values": {"electron_mass_mₑ": 9.2, "electron_masses_by_direction_mₑ": {"at 2° from a": 4.6, "at 20° from the normal to the ac plane": 14, "at 16° from [01−1]": 28}, "electron_density_of_states_mass_mₑ": 7.6, "effective_density_of_conduction_states_at_300_K_per_cm3": 5.3e+20, "conduction_bottom_at": "zone-boundary point k = (0, 0, 0.5)", "distance_to_the_next_conduction_band_eV": 0.15, "hole_mass_mₑ": 32, "hole_masses_by_direction_mₑ": {"at 3° from c": 14, "at 9° from the normal to the bc plane": "over 50", "normal to the ac plane": "over 50"}, "hole_density_of_states_mass_mₑ": 14, "effective_density_of_valence_states_at_300_K_per_cm3": 1.3e+21, "valence_top_at": "near k = (0.17, 0.25, −0.04)", "distance_to_the_next_valence_band_eV": 0.03}, "structure": {"cell": {"a": 6.755, "b": 10.13, "c": 11.044, "alpha": 104.46, "beta": 102.8, "gamma": 94.52}, "sites": [["C", "2i", 0.0601, 0.2007, 0.1736], ["C", "2i", 0.0858, 0.8077, 0.9536], ["C", "2i", 0.2029, 0.3273, 0.2608], ["C", "2i", 0.2158, 0.4567, 0.2153], ["C", "2i", 0.2104, 0.988, 0.6179], ["C", "2i", 0.2279, 0.3768, 0.4021], ["C", "2i", 0.2413, 0.3113, 0.4985], ["C", "2i", 0.2397, 0.5204, 0.432], ["C", "2i", 0.2427, 0.7068, 0.318], ["C", "2i", 0.2659, 0.3913, 0.626], ["C", "2i", 0.2618, 0.5996, 0.5565], ["C", "2i", 0.2747, 0.534, 0.6547], ["C", "2i", 0.2847, 0.2051, 0.1855], ["C", "2i", 0.2947, 0.3944, 0.846], ["C", "2i", 0.3411, 0.0293, 0.7547], ["C", "2i", 0.3868, 0.1041, 0.2458], ["H", "2i", -0.0012, 0.1362, 0.2254], ["H", "2i", 0.1032, 0.8945, 0.5994], ["H", "2i", 0.1138, 0.7531, 0.3472], ["H", "2i", 0.1207, 0.0702, 0.6043], ["H", "2i", 0.1553, 0.4397, 0.8545], ["H", "2i", 0.2369, 0.2009, 0.4786], ["H", "2i", 0.2381, 0.709, 0.2195], ["H", "2i", 0.2496, 0.0568, 0.8246], ["H", "2i", 0.2693, 0.7104, 0.5788], ["H", "2i", 0.2914, 0.5952, 0.7527], ["H", "2i", 0.3108, 0.3196, 0.9016], ["H", "2i", 0.3035, 0.9717, 0.5478], ["H", "2i", 0.341, 0.2272, 0.1069], ["H", "2i", 0.3864, 0.7652, 0.3827], ["H", "2i", 0.4286, 0.474, 0.8834], ["H", "2i", 0.4608, 0.1148, 0.7705], ["O", "2i", 0.2152, 0.463, 0.1065], ["O", "2i", 0.2818, 0.3195, 0.7158], ["O", "2i", 0.3161, 0.043, 0.3116], ["O", "2i", 0.438, 0.9155, 0.7884], ["N", "2i", 0.2281, 0.5647, 0.3206], ["F", "2i", 0.0053, 0.198, 0.9514], ["F", "2i", 0.2089, 0.931, 0.994], ["F", "2i", 0.2108, 0.7107, 0.9465]], "relaxed_in": "r²SCAN+rVV10", "starting_structure": "a measured one from the Crystallography Open Database"}, "ground_state": {"method": "r²SCAN+rVV10", "program": "dft", "energy_above_hull_meV_per_atom": 260, "magnetic_order": "none"}, "notes_on_the_results": {"notes": ["Holes, whose edge lies at a point near k = (0.17, 0.25, −0.04): 13.7 mₑ at 3° from c, 52 at 9° from the normal to the bc plane and 3800 normal to the ac plane, with a harmonic mean of 32.4. Their density-of-states mass, with all bands and valleys, is 14.2 mₑ. At the edge's own wavevector, the next band lies 0.14 eV lower. Among the states within 0.1 eV of the edge, that vertical distance falls to about 0.03 eV.", "The remaining notes are on the crystal's structure and ground state.", "Its volume ends 6% smaller than in the measured structure from which it began. The calculation leaves out thermal and zero-point expansion."], "on_the_method": {"known_error": "We have no test on crystals of molecules or on bands as narrow as its electrons' and holes', whose masses depend strongly on the functional, and whose real carriers often hop as small polarons."}}, "run_times": {"this_property": ["r²SCAN+rVV10 single point with band energies, 5 runs (80 atoms, 16 k-points): from 15 s (bands at 2 k-points) to 4.3 min (bands at 320 k-points) on 16 vCPUs (Intel Xeon), summing to 9.2 min.", "BoltzTraP2, band interpolation and Boltzmann transport (80 atoms, 4 bands, 291 irreducible k-points): 2 s on 4 vCPUs (AMD EPYC).", "Together these used 2.4 vCPU-hours."]}}